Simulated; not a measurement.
{"formula": "CaRh2GeSi", "space_group": "P4/nmm", "property": "relaxed structure and formation energy", "method": {"name": "r²SCAN", "program": "dft", "known_error": "On alloys and other crystals with few anions or none in our tests, it missed measured formation enthalpies by 0.05 eV per atom and volumes by 1.5% on average. Its competing phases and elements may have used any of our builds. Put on one zero, their energies agreed within 0.13 meV per atom in nine of ten, but about one magnetic run in fifty ended in another state."}, "notes": ["A learned potential took the relaxation's first steps, and DFT finished it. No distortion of lower symmetry was looked for, except any that an order of spins or orbitals brings, so the crystal may be unstable against one.", "The hull is built from a list of measured and predicted phases of these elements, in the same method. Most of those were relaxed by a learned potential and then loosely by DFT, which in a few left the potential's cell as it was.", "In our tests the cohesive energies of 22 transition metals missed by 0.4 eV per atom on average, and a compound carries its elements' errors in proportion.", "The states at the Fermi level are averaged over about 0.1 eV.", "A label such as Rh1 counts that element's sites, in the structure's order.", "The formation energy is relative to fcc Ca, fcc Rh, diamond Ge and diamond Si."], "values": {"formation_energy_eV_per_atom": -0.889, "energy_above_hull_meV_per_atom": 73, "cohesive_energy_eV_per_atom": 5.19, "band_gap_eV": 0.0, "states_at_fermi_level_per_eV_per_atom": 0.4, "unenhanced_sommerfeld_coefficient_mJ_per_K2_per_mol_of_atoms": 0.94, "density_g_per_cm3": 6.72, "volume_Å3_per_atom": 17.13, "magnetic_order": "none", "dimensions_of_bonding": 3, "is_polar": false, "nearest_neighbours_Å": {"Rh–Si": 2.36, "Rh–Ge": 2.49, "Ca–Rh": 3.16}, "neighbours": {"Ca": "8 Rh (4 at 3.16 and 4 at 3.22 Å), 4 Si at 3.21 Å and 4 Ge at 3.22 Å [1 more Si at 3.64 Å]", "Rh1": "4 Si at 2.41 Å, 4 Rh at 2.96 Å and 4 Ca at 3.22 Å", "Rh2": "1 Si at 2.36 Å, 4 Ge at 2.49 Å and 4 Ca at 3.16 Å", "Ge": "4 Rh at 2.49 Å, 4 Ge at 2.96 Å and 4 Ca at 3.22 Å [distorted cuboctahedron]", "Si": "5 Rh (1 at 2.36 and 4 at 2.41 Å) and 4 Ca at 3.21 Å [1 more Ca at 3.64 Å]"}, "shortest_distances_of_other_pairs_Å": {"Si–Si": 3.79}, "lowest_mixture_of_other_formulas": [{"formula": "CaRh2Ge2", "space_group": "I4/mmm", "share_of_atoms": 0.5, "formation_energy_eV_per_atom": -0.867, "structure_is_from": "the Materials Project"}, {"formula": "CaRh2Si2", "space_group": "I4/mmm", "share_of_atoms": 0.5, "formation_energy_eV_per_atom": -1.046, "structure_is_from": "the Materials Project"}], "energy_above_that_mixture_meV_per_atom": 67}, "structure": {"origin_choice": 2, "cell": {"a": 4.183, "c": 9.791}, "sites": [["Ca", "2c", 0.25, 0.25, 0.2499], ["Rh", "2a", 0.75, 0.25, 0], ["Rh", "2c", 0.25, 0.25, 0.6374], ["Ge", "2b", 0.75, 0.25, 0.5], ["Si", "2c", 0.25, 0.25, 0.8786]], "relaxed_in": "r²SCAN", "before_relaxation": {"source": "a calculated one from the Open Quantum Materials Database", "space_group": "P4/nmm", "origin_choice": 2, "cell": {"a": 4.206, "c": 9.907}, "sites": [["Ca", "2c", 0.25, 0.25, 0.2497], ["Rh", "2a", 0.75, 0.25, 0], ["Rh", "2c", 0.25, 0.25, 0.6387], ["Ge", "2b", 0.75, 0.25, 0.5], ["Si", "2c", 0.25, 0.25, 0.8786]]}}, "notes_on_the_results": {"notes": ["The crystal lies 73 meV per atom above another structure of this formula, one from OQMD in space group I4mm. That structure has a formation energy of −0.961 eV per atom and 17.2 Å³ per atom, and is listed with 5 atoms in its primitive cell. On its own mesh of k-points, that structure's gap is zero in r²SCAN.", "No lower state came from starting with parallel or opposed spins."]}, "run_times": {"relaxation_and_ground_state": ["The learned potential PET-MAD, first guess at the structure, which DFT may not use (10 atoms): 11 s on 4 vCPUs (AMD EPYC).", "r²SCAN single point, 10 runs: from 10 s (10 atoms, 216 k-points, light settings) to 46 s (20 atoms, 98 k-points, spin-polarised, light settings) on 4 vCPUs (Intel Xeon), summing to 4.0 min.", "r²SCAN single point, 2 runs (20 atoms, 108 k-points, spin-polarised, light settings): 28 to 31 s each on 16 vCPUs (Intel Xeon).", "r²SCAN relaxation, 2 runs (10 atoms): 12 s (256 k-points, 5 steps) and 22 s (576 k-points, 6 steps) on 16 vCPUs (Intel Xeon).", "r²SCAN single point with band energies (10 atoms, 256 k-points, bands at 144 k-points): 9 s on 16 vCPUs (Intel Xeon).", "Together these used 44 vCPU-minutes."]}}